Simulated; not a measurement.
{"step": "CH4* → CH3* + H*", "covered_by": "F*, 16 in the cell, or 10.2 a nm²", "face": "IrSi(011)", "about": "Part of a network of reactions for the thermal atomic layer deposition of IrSi on itself. The slab was cut from the crystal at rev-vdW-DF2's lattice (a = 5.556, b = 3.295, c = 6.265 Å), and is 7.4 Å thick, with its lowest 50% of atoms held and Si outermost. In rev-vdW-DF2 it had the lowest surface energy, by only 1 to 3%, of 38 endings of 9 low-index faces that aren't polar, each in its smallest cell, at chemical potentials midway between those of the film's equilibria with its two neighbouring solids. In rev-vdW-DF2's tests of this slab with Cl, CO and an adatom, a finer k-mesh than the energies' moved an energy of adsorption by up to 0.03 eV (1.6%), and more held layers by 0.07 eV (4.1%), where the percentages are of those energies' mean size.", "method": "Plane-wave PAW DFT in our DFT code. rev-vdW-DF2 made the structures and vibrations, from starts that learned potentials proposed, and r²SCAN+rVV10, optB88-vdW and RPBE are single points on those structures. optB88-vdW is close kin to rev-vdW-DF2, so their agreement shows little. RPBE has no dispersion, so it binds large fragments too weakly, to the slab and to each other. A star marks what is adsorbed. Energies are electronic, with no zero-point energy unless they say so. PET-MAD ran with D3 dispersion. The slab is Ir48Si48, with its lowest 48 atoms held, in a cell of 1.57 nm² by 25 Å, with a dipole correction. Its k-mesh is 2×2 shifted for structures and 2×2 shifted for energies, which are extrapolated from a Gaussian smearing of 0.2 eV. Each energy had a search for lower electronic states. rev-vdW-DF2's also tested for a magnet, and the other methods have spin only where it found one. In a bond or a structure the slab's atoms are marked (s) and the layer's (l), and z is from the slab's highest atom under the layer alone. Atoms count as bonded within 1.22 times the sum of their covalent radii plus 0.1 Å, and hollows of different stacking aren't told apart. Wavenumbers are with the slab held still, so by the reduced mass the stretch of a bond to one of its atoms is too low, by up to about half where that atom is much the lighter. The layer is held still too, so the stretch of a heavy atom's bond to one of its light atoms can be several times too low. The layer's copies are spectators, and whatever the equation names is added to them. Every structure has that same count, which stay whole on the slab but are arranged anew, and its energy is taken against the layer alone, as its own search arranged it, which needn't be the lowest way. What is added can squeeze the spectators into the rest of a small cell, which can cost more than on a wide face at this coverage. Only a metal atom that is added, bare or in a complex, may bond to spectators, and not if one of its ligands is their like. Any other bond to one counts as another species, and so as another step. Whether such a layer would form, or last at a process's temperature, isn't tested here. Each reactant and product is at its lowest found, in a cell of its own with the whole layer.", "the_layer_alone_in_rev-vdW-DF2": {"copies_by_their_bonds": {"F to 1 Si": 14, "F to 1 Ir and 1 Si": 2}, "it_rebuilds_the_face": "It moves atoms of the slab by up to about 1.5 Å."}, "search": "The learned potential PET-MAD began 18 scans and 40 guesses with the bonds half made, tried tops in 64 further arrangements of the spectators, and refined the lowest. DFT tried 3 of its lowest paths, and a lower one may exist. Moves between sites, of the spectators too, are taken to be faster than the step.", "known_errors": ["Against 15 barriers of small molecules on Ru, Rh, Ir and NiAl, derived from measurements (three are those of functionals that match molecular beams, one of them RPBE), the mean absolute error was 0.41 eV (46% of the mean size) in rev-vdW-DF2, 0.50 (55%) in r²SCAN+rVV10, 0.35 (39%) in optB88-vdW and 0.16 (18%) in RPBE. On average rev-vdW-DF2 put the 7 from the gas 0.56 eV (77%) too low, the 5 splittings on the surface 0.29 eV (31%) too low and the 3 recombinations 0.28 eV (22%) too high. In rev-vdW-DF2, 29 differences between them of over 0.2 eV (0.87 on average) were 58% off, and 86% had the right sign. So rev-vdW-DF2 missed our pass mark (0.2 eV and 25%, with differences under 50% off and 85% right in sign). RPBE met it. Trends between faces are barely tested. No measured case had a halogen, a precursor or a large ligand, or was on Mo or a silicide.", "That check is of clean faces. Among spectators only two values were checked, water's binding among O on Ru and CO's barrier to burning among O on Rh (with 0.44 of a layer, against the measured 0.5), and the mean absolute error was 0.18 eV (20% of the mean size) in rev-vdW-DF2, 0.33 (37%) in r²SCAN+rVV10, 0.18 (21%) in optB88-vdW and 0.27 (30%) in RPBE. These are too few for a pass.", "A lower arrangement may exist. A fragment that is no step's reactant has seldom had such a start.", "Of 161 random states and tops on covered faces, a search twice as long from another seed found one lower by over 0.1 eV for 29 (18%), by 1.12 eV at most, and only a higher one for 25. It found one for 1 of the 2 that had none.", "In 14 random cases with no spin in the narrower cells, VASP's r²SCAN+rVV10 gave the saddles' heights over their two ends within 0.008 eV of this program's on average (1.0% of their mean size), and 0.04 eV at worst."], "outcome": "The top is a saddle that was converged on DFT's forces, with a negative curvature along its mode. DFT relaxations from its two sides gave the structures before and after it. Those could stop at 0.05 eV/Å, so either may be a shelf and no true minimum.", "top_above_the_free_molecule_eV": {"covered": {"rev-vdW-DF2": 0.96, "r²SCAN+rVV10": 0.86, "optB88-vdW": 1.04, "RPBE": 1.68, "range": "0.82 eV, 72% of their mean size (0.18 eV without RPBE)", "signs": "agree"}, "clean": {"rev-vdW-DF2": 0.91, "r²SCAN+rVV10": 0.76, "optB88-vdW": 1.03, "RPBE": 1.36}}, "top_above_the_products_eV": {"covered": {"rev-vdW-DF2": 0.43, "r²SCAN+rVV10": 0.59, "optB88-vdW": 0.4, "RPBE": 0.25, "range": "0.34 eV, 81% of their mean size (0.19 eV without RPBE)"}, "clean": {"rev-vdW-DF2": 1.52, "r²SCAN+rVV10": 1.65, "optB88-vdW": 1.56, "RPBE": 1.52}}, "rise_of_the_top_from_the_clean_face_eV": {"rev-vdW-DF2": 0.04, "r²SCAN+rVV10": 0.11, "optB88-vdW": 0.01, "RPBE": 0.33, "range": "0.32 eV, 261% of their mean size (0.10 eV without RPBE)", "signs": "too near zero to tell"}, "rates": {"about": "By transition-state theory, at kT/h over the highest in free energy of the top and the two sides, with no tunnelling, diffusion or count of equivalent paths. Where two fragments meet, a constant is per site, and is to be multiplied by both coverages. The adsorbate's atoms vibrate harmonically on a rigid slab, with imaginary modes and those under 50 cm⁻¹ raised to that, which understates the entropy of what is loosely bound. They leave out the layer's own vibrations and the entropy of its arrangements. The reactants apart have no energy here, so no rise to them is counted.", "°C": [200, 300, 400], "backward": {"rev-vdW-DF2_zero_point_change_to_the_top_eV": -0.06, "rev-vdW-DF2_prefactor_over_the_top_at_300_°C_per_s": "2.6e+13", "log10_rate_constant_per_s": {"rev-vdW-DF2": [9.4, 10.1, 10.7], "r²SCAN+rVV10": [7.7, 8.7, 9.5], "optB88-vdW": [9.7, 10.4, 10.9], "RPBE": [11.3, 11.8, 12.1], "range": [3.6, 3.1, 2.6], "range_without_RPBE": [2.0, 1.7, 1.4]}}}, "in_rev-vdW-DF2": {"apart": {"CH3*": "C to 1 Ir", "H*": "H to 1 Ir"}, "along_the_path": {"before": {"eV_against_the_top_on_the_structures_mesh": -1.13, "parting_C1–H3_Å": 1.11, "bonded": "no bond to the slab"}, "top": {"eV_against_the_top_on_the_structures_mesh": 0.0, "parting_C1–H3_Å": 1.75, "bonded": "C to 1 Ir; H to 1 Ir"}, "after": {"eV_against_the_top_on_the_structures_mesh": -0.87, "parting_C1–H3_Å": 2.98, "bonded": "C to 1 Ir; H to 1 Ir"}}, "at_the_top": {"bonds_to_the_slab_Å": {"C1–Ir(s)": [2.25], "H3–Ir(s)": [1.62]}, "own_bonds_Å": {"C1–H2": 1.1, "C1–H4": 1.09, "C1–H5": 1.09}, "bader_charge_e": 0.11, "bader_charges_e": {"C1": -0.13, "H2": 0.06, "H3": 0.04, "H4": 0.09, "H5": 0.06}, "work_function_eV": {"the_layer_alone": 6.95, "with_it": 6.73}, "wavenumbers_cm-1": "569i 147 154 237 352 426 807 920 1234 1405 1415 2037 2981 3066 3123", "to_the_nearest_spectators_Å": ["H4–F(l) 2.49", "H2–F(l) 2.53", "H3–F(l) 2.62"], "structure_Å": "C1 0.00 0.00 0.75; H2 -0.95 -0.37 1.16; H3 -0.83 -0.91 -0.49; H4 0.83 -0.44 1.31; H5 -0.01 1.09 0.80; Ir(s) 0.46 -0.53 -1.39; F(l) 1.43 -2.83 0.94; F(l) -2.78 1.36 1.34; F(l) -3.37 -0.65 0.10"}}, "notes": ["CH4* has no energy on this layer, as no calculation of it there had given one."], "doubts": ["Some of these results are doubtful; see the notes after them."], "notes_on_the_results": {"doubts": ["CH3*, with the layer, moves an atom of the slab by about 1.97 Å, so it doesn't simply lie on the face as that was cut.", "In rev-vdW-DF2 1 of 2 starts of CH3* didn't stay as they were. The lowest of those moved an atom of the surface by 2.1 Å, 0.40 eV below the given state, which may be short-lived.", "H*, with the layer, moves an atom of the slab by about 1.88 Å, so it doesn't simply lie on the face as that was cut.", "In rev-vdW-DF2 2 of 4 starts of H* didn't stay as they were. The lowest of those moved an atom of the surface by 2.2 Å, 0.05 eV above the given state.", "The top, with the layer, moves an atom of the slab by about 1.84 Å, so it doesn't simply lie on the face as that was cut."]}, "run_times": ["a search for a fragment's layers with the learned potential PET-MAD (120 atoms): 2,787 s on 16 vCPUs (AMD EPYC).", "anneals by molecular dynamics, and relaxations with a learned potential, and not DFT (112 atoms): 114 s on one shared H100.", "relaxations with a learned potential, and not DFT (112 atoms): 2 s on one shared H100.", "rev-vdW-DF2 relaxation of a slab in our DFT code, 5 runs (112 atoms): 133 to 254 s each on 16 vCPUs (AMD EPYC, Intel Xeon).", "rev-vdW-DF2 single point on a slab in our DFT code, with a search for lower electronic states, 6 runs (112 to 117 atoms): 40 to 360 s each on 16 vCPUs (AMD EPYC).", "a search for a fragment's poses with the learned potential PET-MAD (101 atoms): 152 s on 16 vCPUs (AMD EPYC).", "a search for a step's saddles with the learned potential PET-MAD, 2 runs (101 to 117 atoms): 1,273 to 1,659 s each on 16 vCPUs (AMD EPYC).", "a search for a fragment's poses among spectators with the learned potential PET-MAD (117 atoms): 774 s on 16 vCPUs (Intel Xeon).", "rev-vdW-DF2 search for a saddle and its ends in our DFT code, with the learned potential PET-MAD choosing the steps (117 atoms): 1,834 s on 16 vCPUs (Intel Xeon).", "r²SCAN+rVV10 single point on a slab in our DFT code, with a search for lower electronic states, 3 runs (112 to 117 atoms): 140 to 191 s each on 16 vCPUs (AMD EPYC, Intel Xeon).", "optB88-vdW single point on a slab in our DFT code, with a search for lower electronic states, 3 runs (112 to 117 atoms): 50 to 53 s each on 16 vCPUs (AMD EPYC, Intel Xeon).", "RPBE single point on a slab in our DFT code, with a search for lower electronic states, 3 runs (112 to 117 atoms): 36 to 104 s each on 16 vCPUs (AMD EPYC, Intel Xeon).", "rev-vdW-DF2 force constants of an adsorbate by finite differences in our DFT code (117 atoms): 799 s on 16 vCPUs (AMD EPYC)."]}